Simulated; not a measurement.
{"formula": "Ba5As2OSe", "space_group": "Cmc2_1", "property": "spin–orbit splittings at the band edges", "method": {"name": "r²SCAN with spin–orbit coupling", "program": "dft", "known_error": "In our tests on 11 semiconductors with no atom heavier than tellurium, r²SCAN's split-off energies were typically 5% under the measured ones (in Carrier and Wei, arXiv:cond-mat/0403409), while its gaps are usually too narrow, and its spin splittings have had only one test against measurement (Sakano et al., arXiv:1205.3005)."}, "notes": ["The bands, and so the gap, were made self-consistent with spin–orbit coupling, with no atom moved.", "Coordinates of k are in the reciprocal axes of the conventional cell."], "caution": "The crystal's structure or ground state is in some doubt; see the notes after the results.", "structure": {"cell": {"a": 4.717, "b": 18.728, "c": 13.606}, "sites": [["Ba", "4a", 0, 0.0092, 0], ["Ba", "4a", 0, 0.2831, 0.2987], ["Ba", "4a", 0, 0.3418, 0.6241], ["Ba", "4a", 0, 0.3506, 0.9826], ["Ba", "4a", 0, 0.4775, 0.2335], ["As", "4a", 0, 0.1052, 0.2993], ["As", "4a", 0, 0.1463, 0.6529], ["O", "4a", 0, 0.4767, 0.5663], ["Se", "4a", 0, 0.1806, 0.96]], "relaxed_in": "r²SCAN+rVV10", "starting_structure": "a calculated one from the Alexandria database"}, "values": {"r²SCAN_gap_without_the_coupling_eV": 0.85, "r²SCAN_gap_with_the_coupling_eV": 0.8, "valence_top_at": "zone-boundary point k = (0, 1, 0)", "conduction_bottom_at": "zone-boundary point k = (0, 1, 0)", "valence_spin_splitting_meV": 9, "valence_spin_splitting_coefficient_α_eV_Å": 0.33, "conduction_spin_splitting_meV": 0, "conduction_spin_splitting_coefficient_α_eV_Å": "under 0.05"}, "ground_state": {"method": "r²SCAN+rVV10", "program": "dft", "energy_above_hull_meV_per_atom": 46, "magnetic_order": "none"}, "notes_on_the_results": {"notes": ["Without the coupling, neither edge is a threefold level that lies clear of the other bands, so no split-off energy is given.", "Spins at the valence edge: the band's two branches lie 9.1 meV apart. The edge lies 0.014 Å⁻¹ from the zone-boundary point k = (0, 1, 0), where time reversal makes them meet, and under 1 meV higher than the band there. Near that point they part by 2αk, with a linear coefficient α of 0.33 eV Å along [1 0 0] and next to nothing across it. The spins keep mostly to one axis, along [0 1 0]. Their component along it makes up 100% of their squared length, with each direction of k weighted by its splitting squared. Rashba's pattern makes up 49% of the spins' squared length, with the same weights.", "Spins at the conduction edge: the band's two branches lie within 1 meV of each other. Near the zone-boundary point k = (0, 1, 0) they have no splitting that is linear in k, or one with a coefficient under 0.05 eV Å. The fit gives about 0.042, which is too small to be resolved here.", "The remaining notes are on the crystal's structure and ground state.", "At its size, the gap in r²SCAN+rVV10 is typically 20 to 40% too narrow, by our tests, and can be under half the real one."]}, "run_times": {"this_property": ["r²SCAN single point, 2 runs (18 atoms): 32 s (20 k-points) and 72 s (80 k-points) on 4 vCPUs (AMD EPYC).", "r²SCAN single point with band energies, 2 runs (18 atoms, 40 k-points): 23 s (bands at 18 k-points) and 51 s (bands at 66 k-points) on 16 vCPUs (AMD EPYC).", "r²SCAN+SOC single point with band energies (18 atoms, 24 k-points, with a search for the band edges over many further k-points): 2.3 min on 16 vCPUs (AMD EPYC).", "Together these used 63 vCPU-minutes."]}}